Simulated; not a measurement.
{"formula": "Mg2Pd3Sn", "space_group": "P-3m1", "property": "surface energy and work function", "of": {"face": "(1 1 -2 0)", "termination": "Mg2Pd3Sn, with Mg2Pd3Sn at 2.27 Å beneath it as cut"}, "method": {"name": "r²SCAN on a slab", "program": "dft", "known_error": "In our r²SCAN tests, work functions were 0.2 eV too low on average and up to 0.7 (37 faces of 16 crystals), and five elements' mean surface energies within 21% of measurement; compounds' are untested."}, "notes": ["The surface stress is rough: in our test on one face of a metal, it went from 0.8 to 1.9 N/m with the mesh and the thickness.", "The cut breaks 18.5 Mg–Pd (2.77 to 2.78 Å), 13.8 Pd–Pd (3.19 to 3.21 Å), 9.2 Mg–Sn (3.21 Å), 9.2 Pd–Sn (2.78 Å) and 4.6 Mg–Mg (3.18 Å) bonds per nm², for the two new faces together.", "The slab is bare and stoichiometric. A learned potential (PET-OMat) chose its cut and starting positions, from which r²SCAN relaxed it. A reconstruction may have been missed, and no other thickness was tried.", "The values leave out spin–orbit coupling."], "structure": {"cell": {"a": 4.534, "c": 5.52}, "sites": [["Mg", "2d", "1/3", "2/3", 0.1628], ["Pd", "1a", 0, 0, 0], ["Pd", "2d", "1/3", "2/3", 0.6687], ["Sn", "1b", 0, 0, 0.5]], "relaxed_in": "r²SCAN", "starting_structure": "a calculated one from the Alexandria database", "slab": {"atoms": 30, "thickness_A": 11.3, "surface_cell": {"a": 5.52, "b": 7.85, "gamma": 90.0}}}, "values": {"surface_energy_J_per_m2": 1.06, "work_function_eV": 4.33, "tensile_surface_stress_averaged_over_directions_N_per_m": 1.9, "outer_atoms_move_out_from_slab_middle_A": {"Mg": 0.05, "Pd": -0.17, "Sn": 0.14}}, "ground_state": {"method": "r²SCAN", "program": "dft", "energy_above_hull_meV_per_atom": 0, "magnetic_order": "none"}, "run_times": {"this_property": ["The learned potential PET-OMat, first guess at the structure, which DFT may not use (6 atoms): 10 s on 4 vCPUs (AMD EPYC).", "The learned potential PET-OMat, screening and relaxations of candidate slabs, 3 runs (at most 112 atoms): from 35 s (1 face) to 2.2 min (14 faces) on 16 vCPUs (AMD EPYC), summing to 3.6 min.", "r²SCAN relaxation in a fixed cell, 6 runs (cell with vacuum): from 22 s (18 atoms, 64 k-points, 3 steps) to 69 s (36 atoms, 40 k-points, 5 steps) on 16 vCPUs, summing to 4.5 min.", "r²SCAN single point, 8 runs: from 15 s (18 atoms, 144 k-points, cell with vacuum) to 3.2 min (36 atoms, 84 k-points, cell with vacuum) on 16 vCPUs, summing to 8.1 min.", "r²SCAN single point, 3 runs (6 atoms): from 27 s (12×12×12 k-mesh) to 1.9 min (2,030 k-points) on 4 vCPUs (Intel Xeon), summing to 4.0 min.", "Together these used 4.6 vCPU-hours.", "These runs were for 6 cuts of its faces together."]}}